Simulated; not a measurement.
{"formula": "TiOF2", "space_group": "C222_1", "property": "effective masses", "method": {"name": "r²SCAN without spin–orbit coupling or phonons, as the bare bands' conductivity masses, averaged over each edge's carriers at 300 K", "program": "The DFT code and BoltzTraP2 26.3.1"}, "notes": ["A carrier's mass is the harmonic mean over directions.", "The distance to the next band is the least at one k-point, among the states within 0.1 eV of the edge.", "Coordinates of k are in the reciprocal axes of the conventional cell.", "The remaining notes are on the crystal's structure and ground state.", "In a wide-gap oxide of Ti, V, Nb, Ta, Mo or W, the gap in r²SCAN is typically 0 to 15% below the measured edge of absorption, by our tests."], "caution": "Some of these results are doubtful; see the notes after them.", "structure": {"cell": {"a": 4.936, "b": 8.914, "c": 9.032}, "sites": [["Ti", "8c", 0.2237, 0.153, 0.3775], ["O", "4a", 0.6994, 0, 0], ["O", "4b", 0, 0.6472, 0.25], ["F", "4b", 0, 0.0221, 0.25], ["F", "4b", 0, 0.2903, 0.25], ["F", "8c", 0.1258, 0.1896, 0.9918]], "relaxed_in": "r²SCAN", "starting_structure": "a calculated one from the Alexandria database"}, "values": {"electron_mass_mₑ": 7.2, "electron_masses_by_direction_mₑ": {"along c": 5.5, "along a": 5.7, "along b": 17}, "electron_density_of_states_mass_mₑ": 12, "effective_density_of_conduction_states_at_300_K_per_cm3": 1e+21, "conduction_bottom_at": "Γ", "distance_to_the_next_conduction_band_eV": 0.0, "hole_mass_mₑ": 9.9, "hole_masses_by_direction_mₑ": {"along c": 4.5, "along a": 22, "along b": 28}, "hole_density_of_states_mass_mₑ": 22, "effective_density_of_valence_states_at_300_K_per_cm3": 2.6e+21, "valence_top_at": "near k = (0.35, 0.81, 0)", "distance_to_the_next_valence_band_eV": 0.0}, "ground_state": {"method": "r²SCAN", "program": "dft", "energy_above_hull_meV_per_atom": 28, "magnetic_order": "none"}, "notes_on_the_results": {"notes": ["HSE06 puts the conduction bottom at zone-boundary point k = (0.5, 0.5, 0), so the electrons' masses may differ from these.", "HSE06 puts the valence top at zone-boundary point k = (0.5, 0.5, 0), so the holes' masses may differ from these.", "The remaining notes are on the crystal's structure and ground state.", "The crystal's relaxation moved far from the starting structure.", "The crystal's relaxation began in space group P2_1 with 16 atoms in the primitive cell, and ended within 0.03 Å of the higher symmetry of space group C222_1.", "The crystal lies 28 meV per atom above another structure of this formula, one from our own calculations in space group P3_121."], "on_the_method": {"known_error": "We have no test on bands as narrow as its electrons' and holes', whose masses depend strongly on the functional, and whose real carriers often hop as small polarons."}}, "run_times": {"this_property": ["r²SCAN single point with band energies, 2 runs (16 atoms, 48 k-points): 17 s (bands at 60 k-points) and 18 s (bands at 2 k-points) on 4 vCPUs (Intel Xeon).", "r²SCAN single point with band energies, 4 runs (16 atoms, 48 k-points): from 15 s (bands at 248 k-points) to 80 s (bands at 320 k-points) on 16 vCPUs, summing to 2.3 min.", "BoltzTraP2, band interpolation and Boltzmann transport (16 atoms, 8 bands, 555 irreducible k-points): 11 s on 4 vCPUs (Intel Xeon).", "Together these used 40 vCPU-minutes."]}}